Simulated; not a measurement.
{"formula": "SrNb3O7N", "space_group": "Cm", "property": "electric field gradients and quadrupole couplings", "method": {"name": "r²SCAN", "program": "dft", "known_error": "In our tests on 74 crystals, 83 quadrupole couplings of various elements lay typically 10% from the measured ones, and within 25% four times in five, though small ones can be far off."}, "notes": ["The gradients are for atoms at rest. Vzz is the tensor's principal value of largest size. A coupling is the size of eQVzz/h, for the isotope's tabulated quadrupole moment Q (Stone, IAEA, INDC(NDS)-0833, 2021). A site's number counts its element's sites in the structure's order.", "The remaining notes are on the crystal's structure and ground state.", "The gap in r²SCAN is typically 20 to 30% too narrow, by our tests."], "caution": "Some of these results are doubtful; see the notes after them.", "structure": {"cell": {"a": 20.502, "b": 3.795, "c": 8.864, "beta": 90.62}, "sites": [["Sr", "2a", 0, 0, 0], ["Sr", "2a", 0.0377, 0, 0.4945], ["Nb", "2a", 0.2525, 0, 0.9746], ["Nb", "2a", 0.3844, 0, 0.2905], ["Nb", "2a", 0.3932, 0, 0.6851], ["Nb", "2a", 0.6422, 0, 0.8094], ["Nb", "2a", 0.6436, 0, 0.1831], ["Nb", "2a", 0.7778, 0, 0.4981], ["O", "2a", 0.1708, 0, 0.16], ["O", "2a", 0.3107, 0, 0.4957], ["O", "2a", 0.3162, 0, 0.1519], ["O", "2a", 0.317, 0, 0.8349], ["O", "2a", 0.4443, 0, 0.5023], ["O", "2a", 0.4545, 0, 0.1692], ["O", "2a", 0.4561, 0, 0.8273], ["O", "2a", 0.5789, 0, 0.6641], ["O", "2a", 0.5818, 0, 0.3284], ["O", "2a", 0.7223, 0, 0.6509], ["O", "2a", 0.7247, 0, 0.3379], ["O", "2a", 0.7321, 0, 0.0078], ["O", "2a", 0.8698, 0, 0.6581], ["O", "2a", 0.8715, 0, 0.3429], ["N", "2a", 0.174, 0, 0.8381], ["N", "2a", 0.5917, 0, 0.9992]], "relaxed_in": "r²SCAN", "starting_structure": "a calculated one from the Alexandria database"}, "values": {"sites": {"Sr1": {"Vzz_1e21_V_per_m2": -10.5, "asymmetry": 0.37, "isotope": "87Sr", "quadrupole_coupling_size_MHz": 77.6, "highest_NQR_line_MHz": 12.8}, "Sr2": {"Vzz_1e21_V_per_m2": -10.9, "asymmetry": 0.06, "isotope": "87Sr", "quadrupole_coupling_size_MHz": 80.4, "highest_NQR_line_MHz": 13.4}, "Nb1": {"Vzz_1e21_V_per_m2": -6.8, "asymmetry": 0.69, "Vzz_axis": "towards a neighbouring N", "isotope": "93Nb", "quadrupole_coupling_size_MHz": 52.6, "highest_NQR_line_MHz": 8.42}, "Nb2": {"Vzz_1e21_V_per_m2": 5.08, "asymmetry": 0.11, "Vzz_axis": "at 22° to its shortest bond (to O)", "isotope": "93Nb", "quadrupole_coupling_size_MHz": 39.3, "highest_NQR_line_MHz": 6.54}, "Nb3": {"Vzz_1e21_V_per_m2": 5.99, "asymmetry": 0.74, "Vzz_axis": "at 17° to its shortest bond (to O)", "isotope": "93Nb", "quadrupole_coupling_size_MHz": 46.4, "highest_NQR_line_MHz": 7.37}, "Nb4": {"Vzz_1e21_V_per_m2": 8.31, "asymmetry": 0.39, "Vzz_axis": "at 16° to its shortest bond (to O)", "isotope": "93Nb", "quadrupole_coupling_size_MHz": 64.3, "highest_NQR_line_MHz": 10.6}, "Nb5": {"Vzz_1e21_V_per_m2": 7.09, "asymmetry": 0.82, "Vzz_axis": "at 15° to its shortest bond (to O)", "isotope": "93Nb", "quadrupole_coupling_size_MHz": 54.9, "highest_NQR_line_MHz": 8.63}, "Nb6": {"Vzz_1e21_V_per_m2": 2.91, "asymmetry": 0.78, "Vzz_axis": "along a", "isotope": "93Nb", "quadrupole_coupling_size_MHz": 22.5, "highest_NQR_line_MHz": 3.56}, "O1": {"Vzz_1e21_V_per_m2": -3.88, "asymmetry": 0.68, "isotope": "17O", "quadrupole_coupling_size_MHz": 2.4, "highest_NQR_line_MHz": 0.67}, "O2": {"Vzz_1e21_V_per_m2": 2.95, "asymmetry": 0.13, "isotope": "17O", "quadrupole_coupling_size_MHz": 1.83, "highest_NQR_line_MHz": 0.546}, "O3": {"Vzz_1e21_V_per_m2": -1.94, "asymmetry": 0.52, "isotope": "17O", "quadrupole_coupling_size_MHz": 1.2, "highest_NQR_line_MHz": 0.344}, "O4": {"Vzz_1e21_V_per_m2": -1.93, "asymmetry": 0.78, "isotope": "17O", "quadrupole_coupling_size_MHz": 1.19, "highest_NQR_line_MHz": 0.327}, "O5": {"Vzz_1e21_V_per_m2": 0.63, "asymmetry": 0.23, "isotope": "17O", "quadrupole_coupling_size_MHz": 0.391, "highest_NQR_line_MHz": 0.116}, "O6": {"Vzz_1e21_V_per_m2": 2.72, "asymmetry": 0.44, "isotope": "17O", "quadrupole_coupling_size_MHz": 1.68, "highest_NQR_line_MHz": 0.487}, "O7": {"Vzz_1e21_V_per_m2": 2.62, "asymmetry": 0.77, "isotope": "17O", "quadrupole_coupling_size_MHz": 1.62, "highest_NQR_line_MHz": 0.445}, "O8": {"Vzz_1e21_V_per_m2": 1.9, "asymmetry": 0.56, "isotope": "17O", "quadrupole_coupling_size_MHz": 1.18, "highest_NQR_line_MHz": 0.335}, "O9": {"Vzz_1e21_V_per_m2": 2.67, "asymmetry": 0.25, "isotope": "17O", "quadrupole_coupling_size_MHz": 1.65, "highest_NQR_line_MHz": 0.489}, "O10": {"Vzz_1e21_V_per_m2": -2.06, "asymmetry": 0.44, "isotope": "17O", "quadrupole_coupling_size_MHz": 1.27, "highest_NQR_line_MHz": 0.369}, "O11": {"Vzz_1e21_V_per_m2": -2.27, "asymmetry": 0.4, "isotope": "17O", "quadrupole_coupling_size_MHz": 1.41, "highest_NQR_line_MHz": 0.409}, "O12": {"Vzz_1e21_V_per_m2": 2.2, "asymmetry": 0.6, "isotope": "17O", "quadrupole_coupling_size_MHz": 1.36, "highest_NQR_line_MHz": 0.385}, "O13": {"Vzz_1e21_V_per_m2": -3.45, "asymmetry": 0.85, "isotope": "17O", "quadrupole_coupling_size_MHz": 2.14, "highest_NQR_line_MHz": 0.579}, "O14": {"Vzz_1e21_V_per_m2": -3.58, "asymmetry": 0.8, "isotope": "17O", "quadrupole_coupling_size_MHz": 2.22, "highest_NQR_line_MHz": 0.606}, "N1": {"Vzz_1e21_V_per_m2": -1.87, "asymmetry": 0.03, "isotope": "14N", "quadrupole_coupling_size_MHz": 0.924, "highest_NQR_line_MHz": 0.701}, "N2": {"Vzz_1e21_V_per_m2": 2.35, "asymmetry": 0.93, "isotope": "14N", "quadrupole_coupling_size_MHz": 1.16, "highest_NQR_line_MHz": 1.14}}}, "ground_state": {"method": "r²SCAN", "program": "dft", "energy_above_hull_meV_per_atom": 104, "magnetic_order": "none"}, "notes_on_the_results": {"notes": ["By Löwdin's projections, Nb1's d orbitals hold 3.06 electrons, and dxy + dx²−y² − (dxz + dyz)/2 − dz² is −0.09, with z along the axis of Vzz; Nb4's d orbitals hold 3.27 electrons, and dxy + dx²−y² − (dxz + dyz)/2 − dz² is +0.07, with z along the axis of Vzz; Nb5's d orbitals hold 3.15 electrons, and dxy + dx²−y² − (dxz + dyz)/2 − dz² is +0.04, with z along the axis of Vzz. These counts move charge from anions to cations, so they compare only between sites with like neighbours, and to about 0.03 electron. A positive imbalance makes Vzz more positive, but uneven p orbitals, which aren't counted, often outweigh it.", "Where the asymmetry is near 1, Vzz's sign and axis say little."]}, "run_times": {"this_property": ["r²SCAN single point with electric field gradients (24 atoms, 120 k-points): 21 s on 16 vCPUs (AMD EPYC).", "r²SCAN single point (24 atoms, 120 k-points): 26 s on 16 vCPUs (AMD EPYC).", "Together these used 13 vCPU-minutes."]}}